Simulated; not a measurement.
{"formula": "Sn2P2O7", "space_group": "P-1", "property": "band gap", "method": {"name": "HSE06, without phonons or spin–orbit coupling, but for the values that name the coupling", "program": "dft", "known_error": "In our tests on 31 oxides and halides of Zn, Cd, Ga, In, Ge, Sn or Sb, HSE06's gap was nearly always narrower than the measured one, by 0.55 eV on average."}, "notes": ["The change that spin–orbit coupling makes to the gap is from HSE06 made self-consistent with it.", "Coordinates of k are in the reciprocal axes of the conventional cell.", "The remaining notes are on the crystal's structure and ground state.", "A crystal with this formula and space group has been made, but this one began from another, predicted structure, and needn't have the same arrangement of atoms."], "values": {"band_gap_eV": 3.75, "gap_type": "direct", "valence_top_at": "zone-boundary point k = (0, 0.5, −0.5)", "conduction_bottom_at": "zone-boundary point k = (0, 0.5, −0.5)", "least_direct_gap_eV": 3.75, "band_gap_with_spin_orbit_eV": 3.74, "least_direct_gap_with_spin_orbit_eV": 3.74}, "structure": {"cell": {"a": 7.007, "b": 7.091, "c": 8.328, "alpha": 98.64, "beta": 106.34, "gamma": 116.31}, "sites": [["Sn", "2i", 0.0472, 0.1941, 0.3351], ["Sn", "2i", 0.3293, 0.62, 0.8733], ["P", "2i", 0.1534, 0.8403, 0.1614], ["P", "2i", 0.4639, 0.6895, 0.3153], ["O", "2i", 0.0403, 0.2945, 0.7819], ["O", "2i", 0.1199, 0.7284, 0.9772], ["O", "2i", 0.1953, 0.0742, 0.1864], ["O", "2i", 0.3035, 0.5249, 0.3796], ["O", "2i", 0.2861, 0.1822, 0.5566], ["O", "2i", 0.3907, 0.8723, 0.2953], ["O", "2i", 0.4447, 0.5843, 0.1306]], "relaxed_in": "r²SCAN+rVV10", "starting_structure": "a calculated one from the Alexandria database"}, "ground_state": {"method": "r²SCAN+rVV10", "program": "dft", "energy_above_hull_meV_per_atom": 9, "band_gap_eV": 3.02, "band_gap_with_spin_orbit_eV": 3.01, "magnetic_order": "none"}, "notes_on_the_results": {"notes": ["The remaining notes are on the crystal's structure and ground state.", "The crystal lies 9 meV per atom above another structure of this formula, a measured one (COD 4000542) in space group P-1 too but with its atoms arranged differently."]}, "run_times": {"this_property": ["HSE06 single point with band energies, 2 runs (22 atoms, 18 k-points): 15 s (bands at 1 k-point) and 16 s (bands at 5 k-points) on 16 vCPUs (AMD EPYC).", "HSE06+SOC single point with band energies (22 atoms, 18 k-points, bands at 1 k-point): 58 s on 32 vCPUs (AMD EPYC).", "Together these used 39 vCPU-minutes."]}}